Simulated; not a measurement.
{"formula": "In2Si2O7", "space_group": "C2/m", "property": "point defect", "of": {"defect": "In on Si's site"}, "method": {"name": "r²SCAN supercell at one k-point, searched from several starting structures in PBEsol, corrected for its size, and set against HSE06's band edges", "program": "VASP 6.6.1, with our DFT code for the band edges and the permittivity, and pydefect 0.10.1 for the correction", "known_error": "This sort of defect wasn't checked systematically, but donors' levels deeper than 0.1 eV were 0.4 eV from measured ones on average, and anion vacancies' 0.6 eV; formation energies were 0.5 eV off for Schottky and Frenkel pairs, nearly all in halides, and a like calculation of neutral oxygen vacancies was 0.8 eV off."}, "notes": ["Charges from +1 to −1 were calculated, in a supercell of 88 atoms whose images lie 10.3 Å apart. There, at one mean-value k-point, away from Γ, VASP relaxed seven defect structures with PBEsol, and then, with r²SCAN, the best at each charge that the defect held. A relaxation stops, often at its first step in the second functional, once it is predicted to gain under 4 meV more in the first or 8 meV in the second, and that gain is counted. One that runs out of steps may have up to 50 meV left. The size correction (after Kumagai and Oba) uses a static permittivity of 7.6 to 10.3 by axis.", "O₂ is taken as no richer than at 1000 K and 1 bar, and all else is at 0 K.", "The remaining notes are on the crystal's structure and ground state.", "The gap in r²SCAN is typically 20 to 30% too narrow, by our tests."], "values": {"host_band_gap_eV": 4.71, "stable_charges": [1, 0, -1], "transition_levels": [{"charges": "+1/0", "above_valence_band_eV": 0.32, "below_conduction_band_eV": 4.39}, {"charges": "0/-1", "above_valence_band_eV": 1.46, "below_conduction_band_eV": 3.25}], "formation_energy_with_fermi_level_at_valence_band_top_eV": {"+1": 3.72, "0": 4.04, "-1": 5.5}, "formation_energy_with_fermi_level_in_mid_gap_eV": 3.15, "growth_for_these_energies": {"favours_the_defect": "most", "chemical_potentials_from_elements_at_0_K_eV": {"In": -2.98, "Si": -6.98}, "in_equilibrium_with": ["O₂ gas at 1000 K and 1 bar", "solid In₂O₃ from the Materials Project"]}, "opposite_growth": {"chemical_potentials_from_elements_at_0_K_eV": {"In": 0.0, "Si": -2.74}, "in_equilibrium_with": ["elemental In", "solid SiO₂ from the Materials Project"], "adds_to_formation_energy_eV": 1.27}, "unpaired_electrons": {"+1": 0, "0": 1, "-1": 0}, "capture_of_a_carrier": {"charge_before": 0, "captures": "electron", "zero_phonon_line_eV": 3.25, "relaxation_energy_eV": 1.28, "mean_phonon_energy_meV": 55, "huang_rhys_factor": 23.2, "classical_barrier_to_nonradiative_capture_eV": 0.76, "emission_peak_if_radiative_eV": 1.97, "emission_width_at_300_K_eV": 0.71}}, "structure": {"cell": {"a": 6.65, "b": 8.634, "c": 4.711, "beta": 102.82}, "sites": [["In", "4g", 0, 0.3078, 0], ["Si", "4i", 0.2201, 0, 0.4101], ["O", "2c", 0, 0, 0.5], ["O", "4i", 0.3897, 0, 0.7171], ["O", "8j", 0.2348, 0.1557, 0.2186]], "relaxed_in": "r²SCAN", "starting_structure": "a measured one from the Crystallography Open Database"}, "ground_state": {"method": "r²SCAN", "program": "our DFT code", "energy_above_hull_meV_per_atom": 0, "magnetic_order": "none"}, "notes_on_the_results": {"notes": ["Aligned by the mean electrostatic potential, HSE06's valence-band top lies 0.79 eV below r²SCAN's, and its conduction-band bottom 0.29 eV above r²SCAN's, whose gap is 3.64 eV with the supercell's settings. Unless it is said below, a deep level stays put while those edges move, so its depth changes by that edge's shift.", "At a charge of −1, it has 4 O at 1.99 Å, where Si had 4 O at 1.63 Å. At a charge of 0, with one unpaired electron and 72% of the atoms' spin on one O, it has 4 O at 1.96 to 2.08 Å, where Si had 4 O at 1.63 Å, and lies 0.3 Å off the site. At a charge of +1, it has 5 O at 1.94 to 2.21 Å, where Si had 4 O at 1.63 Å, and lies 0.6 Å off the site, and one O atom has moved 0.9 Å off its site.", "At a charge of 0 the defect can capture an electron from the conduction-band bottom, which frees 3.25 eV. The atoms then move, by 4.0 amu^½ Å in mass-weighted distance, and give 1.28 eV to phonons, so the emission peaks at 1.97 eV. Of that relaxation, 0.39 eV is the correction for the cell's size, mostly for the ions' polarisation beyond it. The motion and its forces are only those within the cell. By the forces that set off that motion, the phonons' mean energy is 55 meV, and so the Huang–Rhys factor is 23. That makes the band 0.63 eV wide at half its height in the cold, and 0.71 eV at 300 K. The two states' parabolas cross 0.76 eV up, which is the classical barrier to capture without light. Any error in HSE06's gap passes into these energies. Stiff modes rule the phonons' mean energy, so the Huang–Rhys factor is a lower bound. In our tests in GaN, this method's emission peaks were 0.15 to 0.9 eV too low.", "The level (+1/0) lies inside r²SCAN's own valence band, and would leave the gap if it moved with that edge to HSE06's. By this method, the last hole at a charge of +1 is bound hardly more deeply, if at all, than one that traps itself in the perfect crystal, which gains 0.91 eV with its self-interaction avoided. So it may belong or pass to the host, and that charge may not be stable. This In has no valence electron left to give once the defect's charge is −1, so at +1 the further holes are on the host's atoms, some of which may have formed a new bond. Only the nearest neighbours are listed, so longer bonds may be left out. HSE06 often makes so wide a gap too narrow, by a few tenths of an eV or, in the widest, by over 2 eV, so levels may lie further from one edge or both than is given, and one just inside the true gap may be missed. The edges' error also passes into the formation energies of charged states, and of those with a shallow or localised carrier."]}, "run_times": {"this_property": ["Our DFT code, r²SCAN single point (11 atoms, 80 k-points): 7 s on 4 vCPUs (AMD EPYC).", "Our DFT code, HSE06 single point with band energies (11 atoms, 48 k-points, bands at 3 k-points): 27 s on 16 vCPUs (AMD EPYC).", "Our DFT code, r²SCAN single point with band energies (11 atoms, 144 k-points, bands at 4 k-points): 11 s on 4 vCPUs (AMD EPYC).", "Our DFT code, r²SCAN DFPT Γ-point phonons, permittivity and Born charges with their ground state (11 atoms, 80 k-points, further k-points of its own for the field's response): 21 s on 16 vCPUs (AMD EPYC).", "pydefect, finite-size charge corrections, 8 runs: 2 to 3 s each on 4 vCPUs, summing to 20 s.", "Its runs, timed or not, include those on the perfect crystal, and any on an element, but not those behind its hull of competing phases."]}}